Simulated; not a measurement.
{"material": "amorphous Zn₆₈W₂₀In₁₂ oxide", "nominal_atomic_percent": {"In": 4.88, "O": 59.35, "W": 8.13, "Zn": 27.64}, "how_its_cells_were_made": "The learned potential PET-MAD-S 1.6 cooled 6 melts of about 100 atoms (starting temperature 2500 to 4200 K) at 55 to 93 K/ps, with its pressure corrected to DFT's, to 45% of their starting temperature, and then to 300 K in a few ps. VASP, in r²SCAN+rVV10 without spin, then relaxed each glass's atoms and volume at 0 K. Springs kept the hot anions from pairing. So fast a quench leaves more disorder than a real glass has, and the composition may really crystallise or unmix.", "cell": "Number 4 of 6. One cell's values scatter about the glass's.", "atoms_in_the_cell": {"In": 6, "O": 61, "W": 8, "Zn": 28}, "structure": {"method": "A learned potential's quench, last relaxed in r²SCAN+rVV10 by our DFT code.", "cubic_cell_side_angstrom": 11.028, "positions_angstrom": {"In": [[10.19, 7.27, 9.56], [8.81, 2.04, 10.84], [0.23, 4.66, 0.34], [6.23, 3.23, 2.08], [5.14, 9.62, 4.04], [8.55, 3.98, 5.38]], "O": [[1.16, 6.56, 10.41], [4.47, 2.96, 3.35], [4.78, 7.46, 7.14], [10.25, 3.02, 1.01], [3.79, 0.98, 5.32], [10.26, 9.11, 8.76], [2.81, 6.26, 4.25], [7.95, 6.56, 2.96], [0.74, 10.76, 5.91], [2.44, 1.92, 10.28], [0.22, 6.72, 3.08], [5.85, 9.23, 9.15], [5.77, 7.23, 4.35], [9.41, 2.98, 6.99], [3.39, 9.16, 4.96], [2.4, 8.52, 8.69], [6.84, 6.93, 0.56], [7.47, 4.44, 0.91], [1.83, 4.87, 1.69], [10.35, 6.08, 7.91], [5.23, 5.34, 2.28], [4.61, 4.55, 6.08], [0.63, 3.77, 9.45], [4.13, 7.1, 10.52], [10.06, 2.69, 4.44], [1.32, 0.02, 8.76], [8.74, 0.15, 6.19], [1.24, 7.95, 6.17], [9.48, 0.01, 0.55], [1.85, 2.32, 4.02], [6.14, 10.03, 5.96], [1.37, 4.61, 6.21], [7.79, 8.24, 6.78], [0.85, 9.59, 2.96], [9.64, 6.06, 0.12], [5.99, 4.82, 9.57], [7.23, 5.22, 6.7], [2.55, 7.74, 1.81], [3.76, 10.04, 0.12], [6.49, 10.31, 0.64], [8.65, 4.05, 9.64], [9.97, 0.38, 3.15], [5.24, 0.42, 3.03], [7.12, 3.65, 3.95], [6.47, 2.32, 6.61], [9.67, 5.79, 5.32], [7.83, 1.82, 1.77], [2.92, 5.65, 8.36], [1.71, 2.23, 7.37], [7.61, 1.25, 9.31], [5.28, 8.34, 2.14], [7.98, 6.78, 9.21], [0.69, 9.94, 0.49], [2.79, 0.43, 2.35], [4.3, 2.97, 8.25], [10.43, 1.47, 9.46], [3.87, 10.97, 7.8], [7.37, 9.8, 3.79], [9.41, 8.72, 2.05], [5.1, 2.26, 0.61], [9.49, 8.83, 4.92]], "W": [[7.99, 9.65, 5.55], [10.46, 10.15, 1.9], [3.4, 1.53, 3.63], [2.71, 6.96, 9.5], [1.15, 1.98, 9.08], [1.92, 6.38, 2.72], [6.14, 6.8, 2.6], [7.49, 5.29, 10.36]], "Zn": [[0.61, 9.35, 7.43], [7.24, 0.03, 2.25], [4.8, 0.39, 1.02], [6.53, 7.69, 8.29], [0.41, 6.22, 6.23], [2.4, 9.68, 1.47], [4.86, 9.4, 7.31], [5.34, 8.69, 0.09], [8.69, 6.5, 6.93], [9.55, 7.16, 3.97], [5.91, 4.04, 7.67], [8.65, 7.23, 1.23], [10.13, 4.18, 8.24], [1.44, 9.32, 4.72], [6.88, 10.68, 9.84], [2.36, 0.44, 6.64], [10.66, 10.56, 9.94], [0.66, 3.41, 5.07], [5.66, 6.16, 5.94], [3.19, 7.45, 5.9], [8.13, 1.68, 7.53], [10.38, 0.82, 5.1], [9.53, 2.35, 2.65], [3.0, 4.09, 7.08], [4.38, 2.75, 10.06], [4.98, 1.36, 7.23], [5.59, 3.31, 5.04], [3.02, 10.38, 9.48]]}}, "density": {"method": "The volume that VASP's r²SCAN+rVV10 gave after the learned potential's quench.", "known_error": "It was 4% from the measured density (root mean square) in 45 oxide glasses and dense films.", "g_per_cm3": 6.15}, "thermal_conductivity": {"method": "Calculated by the harmonic theory of Allen and Feldman, in r²SCAN+rVV10 without spin, by our plane-wave PAW DFT code. That relaxed the cell's atoms again at its volume, to 0.003 eV/Å, and found its force constants by perturbation theory, at 500 eV and Γ. They were interpolated to 4×4×4 wavevectors, with the long-ranged forces of the Born charges. A mode's diffusivity sums its couplings to the others by the heat flux, and we gave that sum's delta function a Gaussian's standard deviation of 0.89 meV, which is four spacings of the lower half of the modes. The modes have Bose–Einstein statistics, and the structure is frozen at every temperature. Anharmonicity, the long free paths of sound waves, any electrons' heat and a film's interfaces are left out.", "known_error": "It usually reads low, and it failed its check on films. For about 55 bulk oxide glasses at room temperature, it gave a median 0.8 of the measured value, and 0.65 to 1.1 for eight in ten. About a quarter of those were measured as diffusivities, which we multiplied by our own heat capacities. For 19 oxide and nitride films the median was 0.8 too, but that range was 0.5 to 1.6, and it predicted the changes between one laboratory's films no better than assuming none. In–Zn and In–Ga–Zn oxides read 0.45 to 0.75, and no oxide of Hf or Zr could be checked. Other temperatures are nearly unchecked, and the cold values can be much lower still, as Si₃N₄'s was at 100 K.", "at_300_k_w_per_m_k": 0.646, "along_x_y_and_z_at_300_k_w_per_m_k": [0.606, 0.631, 0.7], "by_temperature_w_per_m_k": {"100 K": 0.41, "150 K": 0.51, "200 K": 0.573, "250 K": 0.616, "300 K": 0.646, "400 K": 0.682, "500 K": 0.703, "600 K": 0.715}}, "dielectric_response": {"method": "Perturbation theory in r²SCAN+rVV10 by our DFT code, on a shifted 2×2×2 mesh, with the ions' part from the harmonic modes at Γ. One soft mode can dominate that part in a cell.", "known_error": "These weren't themselves checked against measurements. In 356 oxide cells both constants were a median 2% above those of a method in VASP, whose static constant erred by about 25% against measured oxides. That one was 1.6 to 1.8 times too high for five of nine films with much La or Zr, and only 0.4 to 0.6 of the four highest measured constants, those of Nb₂O₅, SrTa₂O₆, LaLuO₃ and a bismuth borate.", "electronic_dielectric_constant": 4.05, "static_dielectric_constant": 17.5, "mean_born_charges_e": {"In": 3.34, "O": -2.0, "W": 5.09, "Zn": 2.19}}, "run_times": ["r²SCAN+rVV10 relaxation, perturbation theory with a field and Allen–Feldman sums in our DFT code (103 atoms): 716 s on 16 vCPUs (AMD EPYC)."]}